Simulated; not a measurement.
{"formula": "GdFeON", "space_group": "Pca2_1", "property": "band gap", "method": {"name": "HSE06, without phonons or spin–orbit coupling", "program": "dft", "known_error": "In our tests on 44 magnetic insulators of 3d metals, HSE06 missed the measured gap, mostly an edge of absorption, by 0.7 eV on average, and was usually too wide."}, "notes": ["HSE06's band edges were sought on its k-mesh, at points where the ground state's bands lie at or near their edges, and where its own levels pointed to a narrower gap. So a place that symmetry doesn't fix is usually taken from those bands, and is only rough.", "Excitations within a partly filled d shell can absorb light far below this gap.", "HSE06 with spin–orbit coupling isn't set up here for magnets.", "Coordinates of k are in the reciprocal axes of the conventional cell.", "The remaining notes are on the crystal's structure and ground state.", "r²SCAN can choose the wrong magnetic order, or give one to a crystal that really has none."], "caution": "The crystal's structure or ground state is in some doubt; see the notes after the results.", "structure": {"cell": {"a": 5.567, "b": 7.725, "c": 5.453}, "sites": [["Gd", "4a", 0.0239, 0.1467, 0], ["Fe", "4a", 0.0993, 0.468, 0.3835], ["O", "4a", 0.2503, 0.9815, 0.7559], ["N", "4a", 0.1196, 0.3871, 0.718]], "relaxed_in": "r²SCAN", "starting_structure": "a calculated one from the Open Quantum Materials Database"}, "values": {"band_gap_eV": 2.74, "gap_type": "indirect, but nearly direct", "valence_top_at": "near k = (0.34, 0.18, 0.26)", "conduction_bottom_at": "zone-boundary point k = (0.5, 0.5, 0)", "least_direct_gap_eV": 2.75, "least_direct_gap_at": "zone-boundary point k = (0.5, 0.5, 0)", "band_gap_with_spin_orbit_eV": null}, "ground_state": {"method": "r²SCAN", "program": "dft", "energy_above_hull_meV_per_atom": 93, "band_gap_eV": 1.26, "magnetic_order": "antiferromagnetic", "kind_of_order_is_decided_in_this_method": false}, "notes_on_the_results": {"notes": ["The remaining notes are on the crystal's structure and ground state.", "The magnetic order is undecided, since the lowest states are too close to rank with confidence.", "The gap depends on the order: in r²SCAN and on the same k-points, another state, with a net moment of 3.5 μB per formula unit, has a gap that is 0.17 eV narrower.", "A non-collinear magnetic order, of which none was calculated, is likely to be lower."]}, "run_times": {"this_property": ["HSE06 single point with band energies (16 atoms, 32 k-points, bands at 4 k-points, spin-polarised): 93 s on 16 vCPUs (Intel Xeon)."]}}